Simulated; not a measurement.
{"formula": "BaCa3", "space_group": "Pm-3m", "property": "electric field gradients and quadrupole couplings", "method": {"name": "r²SCAN", "program": "dft", "known_error": "In our tests on 74 crystals, 83 quadrupole couplings of various elements lay typically 10% from the measured ones, and within 25% four times in five, though small ones can be far off."}, "notes": ["The gradients are for atoms at rest. Vzz is the tensor's principal value of largest size. A coupling is the size of eQVzz/h, for the isotope's tabulated quadrupole moment Q (Stone, IAEA, INDC(NDS)-0833, 2021)."], "structure": {"cell": {"a": 5.791}, "sites": [["Ba", "1a", 0, 0, 0], ["Ca", "3c", 0, 0.5, 0.5]], "relaxed_in": "r²SCAN", "starting_structure": "a calculated one from the Alexandria database"}, "values": {"sites": {"Ba": {"Vzz_1e21_V_per_m2": 0.0}, "Ca": {"Vzz_1e21_V_per_m2": -0.53, "asymmetry": 0.0, "Vzz_axis": "along ⟨100⟩", "isotope": "43Ca", "quadrupole_coupling_size_MHz": 0.52, "highest_NQR_line_MHz": 0.111}}}, "ground_state": {"method": "r²SCAN", "program": "dft", "energy_above_hull_meV_per_atom": 39, "magnetic_order": "none"}, "notes_on_the_results": {"notes": ["Among the atoms of Ca, Vzz lies along 3 different directions.", "The remaining notes are on the crystal's structure and ground state.", "Another structure of this formula, one built by analogy with a form of BaSr₃, in space group Fm-3m, lies 17 meV per atom below the crystal."]}, "run_times": {"this_property": ["r²SCAN single point with electric field gradients, 2 runs (4 atoms): 16 s (2,048 k-points) and 27 s (5,324 k-points) on 4 vCPUs (Intel Xeon)."]}}